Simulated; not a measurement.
{"material": "amorphous Si₉₄Ge₆ oxide", "family": "silicate glasses and oxynitrides", "design": {"base": "Si", "second": "Ge", "second_percent": 6, "third": null, "third_percent": 0, "fourth": null, "fourth_percent": 0, "nitrogen": 0}, "nominal_atomic_percent": {"Ge": 2.0, "O": 66.67, "Si": 31.33}, "method": "One cell of this glass, which learned potentials quenched from the melt and DFT then relaxed. One cell's values scatter about the glass's. Springs kept the hot anions from pairing. So fast a quench leaves more disorder than a real glass has, and the composition may really crystallise or unmix. VASP then calculated the cells in r²SCAN+rVV10 at one k-point, without spin. A cell counts as relaxed if no force is over 0.15 eV/Å. A learned potential proposes how the ions follow a strain or a field, and directions in which it slides are pinned. That can leave one cell's modulus a fifth too high. The moduli are Voigt's averages, an upper bound. Neighbours are counted within 1.32 times the cation's usual distance to its three nearest anions, and their means are over the cations. The mean bond length averages each kind of bond's median. The formation energy is from the elements' crystals and molecules, whose runs had their own cutoff and k-meshes, with no correction. The electrons' responses are plain r²SCAN's. The spectrum is of independent electrons on a finer mesh, with the empty bands raised by HSE06's shift. Tauc's line is fitted where α is 30,000 to 200,000 per cm, and no gap is given where it ends well below the cells' lowest transitions. The index is at 633 nm, from ε∞ in a finite field, with that spectrum's dispersion.", "check_against_measurements": {"summary": "Against measurements on dense films and bulk glasses of oxides and oxynitrides, this method's mean error, and its root-mean-square error in a change, were: density 1% low and 5% (45 cases); Young's modulus 18% low and 21% (29 cases); index 1% high and 3% (34 cases); dielectric constant κ 3% low and 37% (76 cases); Tauc gap 13% low and 23% (31 cases, and 1 with no value). Over amorphous materials of all sorts, they were 1% high and 2% for 50 bond lengths, and 1% high and 13% for 53 coordination numbers. No formation energy or thermal conductivity was compared.", "properties": {"density": {"bar": "met", "least_change_taken_as_resolved": "12%"}, "Young's modulus": {"bar": "missed, with an error in a change of 21% (23% among films), against a bar of 11% and 64% for predicting no change", "least_change_taken_as_resolved": "26%"}, "refractive index": {"bar": "missed, with an error in a change of 4.1% among films, against a bar of 3.5% and 19% for predicting no change", "least_change_taken_as_resolved": "7%"}, "dielectric constant κ": {"bar": "missed, with an error in a change of 37% (45% among films), against a bar of 15% and 90% for predicting no change", "least_change_taken_as_resolved": "57%"}, "Tauc gap": {"bar": "missed, with an error in a change of 23%, against a bar of 9% and 39% for predicting no change", "least_change_taken_as_resolved": "26%"}, "mean bond length": {"bar": "missed, with an error in a change of 2.7% among films, against a bar of 2% and 22% for predicting no change", "least_change_taken_as_resolved": "4%"}, "mean coordination number": {"bar": "missed, with an error in a change of 13% (15% among films), against a bar of 10% and 69% for predicting no change", "least_change_taken_as_resolved": "17%"}}}, "atoms_in_the_cell": {"Ge": 2, "O": 66, "Si": 31}, "density_g_per_cm3": 2.352, "youngs_modulus_gpa": 69.918, "mean_coordination": 4.03, "mean_bond_length_angstrom": 1.63, "formation_energy_ev_per_atom": -2.879, "static_dielectric_constant": 3.91, "refractive_index": 1.476, "tauc_gap_ev": 6.908, "bulk_modulus_gpa": 36.131, "shear_modulus_gpa": 29.69, "electronic_dielectric_constant": 2.157, "hse06_gap_between_levels_at_gamma_ev": 6.763, "failures": [], "structure_from_the_learned_potential": {"cubic_cell_side_angstrom": 11.398, "positions_angstrom": {"Ge": [[3.897, 11.047, 7.233], [1.35, 9.896, 0.707]], "O": [[8.428, 3.888, 0.845], [1.694, 8.48, 11.169], [1.139, 7.864, 8.258], [6.126, 1.405, 9.936], [7.014, 3.092, 5.179], [3.146, 1.132, 6.747], [6.444, 5.654, 1.125], [4.501, 5.903, 5.834], [4.196, 10.757, 3.629], [3.768, 1.916, 11.079], [8.679, 1.863, 3.447], [0.629, 6.042, 10.62], [8.503, 1.057, 6.015], [5.058, 10.497, 6.056], [1.666, 6.55, 1.565], [3.784, 7.937, 7.459], [5.964, 3.187, 0.462], [0.398, 5.405, 7.487], [6.604, 4.196, 7.59], [10.147, 4.227, 9.783], [10.372, 11.288, 3.33], [1.916, 3.466, 6.715], [4.818, 10.932, 8.694], [5.921, 6.197, 3.694], [2.872, 3.673, 1.526], [1.526, 4.572, 3.44], [7.488, 7.807, 2.37], [0.419, 9.395, 2.1], [6.565, 10.29, 10.548], [3.175, 5.52, 8.151], [0.355, 11.02, 11.21], [9.739, 5.993, 0.341], [5.52, 9.376, 1.485], [4.816, 4.39, 9.693], [5.663, 6.399, 8.269], [4.509, 3.262, 6.235], [1.627, 11.205, 3.571], [3.166, 6.323, 10.707], [2.451, 10.112, 7.525], [6.336, 1.686, 7.231], [10.762, 7.477, 6.373], [7.648, 10.403, 1.717], [10.63, 4.518, 2.43], [6.415, 0.704, 4.352], [7.57, 11.231, 8.339], [11.276, 9.368, 4.648], [2.635, 2.514, 4.48], [3.512, 1.538, 2.474], [2.802, 10.684, 1.297], [0.576, 6.9, 3.958], [11.317, 2.301, 3.407], [8.674, 2.258, 8.45], [5.673, 0.624, 0.949], [10.195, 1.384, 1.191], [10.193, 6.764, 9.024], [10.661, 1.662, 9.995], [4.345, 4.145, 3.604], [6.451, 9.521, 4.058], [1.859, 8.153, 5.795], [10.977, 2.929, 7.64], [8.424, 5.572, 2.799], [7.227, 4.907, 10.102], [11.121, 4.131, 5.252], [1.192, 2.055, 0.355], [3.248, 6.517, 3.641], [2.337, 3.897, 10.274]], "Si": [[6.996, 4.394, 0.25], [11.288, 6.899, 7.813], [1.789, 6.87, 11.384], [6.806, 9.223, 2.517], [10.104, 1.379, 2.813], [3.03, 0.016, 2.744], [3.326, 5.044, 9.703], [7.874, 1.199, 7.518], [0.397, 3.982, 6.742], [6.075, 3.115, 6.521], [0.049, 3.881, 3.681], [4.497, 5.653, 4.217], [3.057, 2.568, 6.034], [6.261, 11.298, 9.314], [4.3, 6.421, 7.362], [7.681, 1.657, 4.711], [6.128, 4.979, 8.918], [0.379, 7.946, 5.182], [2.553, 2.878, 0.135], [7.006, 6.285, 2.514], [2.291, 8.526, 7.309], [10.473, 5.74, 10.293], [0.257, 10.331, 3.422], [6.336, 10.579, 0.715], [10.109, 2.8, 8.994], [11.288, 1.173, 11.393], [3.242, 3.065, 3.039], [1.763, 6.177, 3.116], [5.356, 1.816, 11.299], [9.348, 5.004, 1.598], [5.519, 10.762, 4.54]]}}, "structure_relaxed_by_dft": {"cubic_cell_side_angstrom": 11.351, "positions_angstrom": {"Ge": [[3.865, 11.024, 7.244], [1.346, 9.832, 0.672]], "O": [[8.415, 3.855, 0.872], [1.72, 8.425, 11.085], [1.085, 7.865, 8.218], [6.125, 1.374, 9.901], [7.02, 3.12, 5.161], [3.172, 1.205, 6.854], [6.464, 5.637, 1.169], [4.476, 5.934, 5.812], [4.159, 10.808, 3.603], [3.747, 1.899, 10.993], [8.645, 1.877, 3.417], [0.632, 6.002, 10.536], [8.471, 1.052, 5.979], [5.004, 10.496, 6.04], [1.634, 6.491, 1.537], [3.744, 7.953, 7.441], [5.943, 3.172, 0.459], [0.379, 5.389, 7.486], [6.66, 4.216, 7.569], [10.081, 4.208, 9.737], [10.271, 11.191, 3.287], [1.939, 3.507, 6.71], [4.786, 10.833, 8.699], [5.939, 6.186, 3.72], [2.933, 3.738, 1.444], [1.612, 4.439, 3.378], [7.524, 7.788, 2.413], [0.374, 9.304, 2.03], [6.553, 10.217, 10.533], [3.149, 5.532, 8.102], [0.376, 10.98, 11.136], [9.715, 5.969, 0.36], [5.506, 9.295, 1.511], [4.803, 4.34, 9.6], [5.64, 6.4, 8.249], [4.527, 3.328, 6.25], [1.558, 11.097, 3.542], [3.178, 6.256, 10.667], [2.39, 10.108, 7.459], [6.311, 1.698, 7.198], [10.668, 7.401, 6.33], [7.608, 10.386, 1.744], [10.65, 4.474, 2.41], [6.372, 0.744, 4.329], [7.527, 11.153, 8.285], [11.161, 9.227, 4.559], [2.691, 2.483, 4.511], [3.289, 1.591, 2.411], [2.787, 10.614, 1.289], [0.581, 6.74, 3.958], [11.281, 2.231, 3.398], [8.629, 2.232, 8.424], [5.6, 0.605, 0.958], [10.149, 1.373, 1.165], [10.103, 6.749, 8.999], [10.644, 1.654, 9.929], [4.325, 4.151, 3.59], [6.4, 9.504, 4.074], [1.814, 8.1, 5.758], [10.925, 2.912, 7.583], [8.45, 5.539, 2.836], [7.202, 4.921, 10.095], [11.125, 4.122, 5.215], [1.18, 2.08, 0.38], [3.249, 6.499, 3.595], [2.307, 3.849, 10.161]], "Si": [[6.983, 4.376, 0.278], [11.197, 6.879, 7.788], [1.795, 6.817, 11.31], [6.799, 9.189, 2.548], [10.046, 1.341, 2.783], [2.951, 0.042, 2.722], [3.311, 4.998, 9.63], [7.84, 1.178, 7.483], [0.412, 3.98, 6.724], [6.092, 3.147, 6.509], [0.083, 3.806, 3.661], [4.5, 5.65, 4.206], [3.09, 2.6, 6.059], [6.241, 11.211, 9.291], [4.278, 6.441, 7.339], [7.651, 1.675, 4.682], [6.126, 4.98, 8.887], [0.342, 7.838, 5.138], [2.55, 2.881, 0.112], [7.035, 6.267, 2.553], [2.242, 8.516, 7.267], [10.417, 5.716, 10.249], [0.196, 10.22, 3.362], [6.29, 10.52, 0.74], [10.065, 2.786, 8.943], [11.257, 1.175, 11.332], [3.144, 3.137, 3.023], [1.783, 6.104, 3.072], [5.328, 1.801, 11.246], [9.348, 4.97, 1.613], [5.469, 10.76, 4.526]]}}, "run_times": ["melt and quench on the learned potential PET-MAD-S 1.6 (with VASP's single points, to correct its pressure), 4 runs (99 atoms): 4,880 to 6,709 s each on 4 vCPUs (AMD EPYC).", "r²SCAN+rVV10 relaxation in VASP, 6 runs (99 atoms): 425 to 861 s each on 16 vCPUs (AMD EPYC, Intel Xeon).", "r²SCAN response to a field in VASP, 4 runs (99 atoms): 891 to 2,569 s each on 16 vCPUs (AMD EPYC, Intel Xeon).", "r²SCAN response to a field in VASP (again, by damped steps, as the Born charges had missed their sum rule), 3 runs (99 atoms): 1,258 to 3,330 s each on 16 vCPUs (AMD EPYC, Intel Xeon).", "r²SCAN+rVV10 force constants in VASP, 4 runs (99 atoms): 1,137 to 1,455 s each on 16 vCPUs (AMD EPYC).", "r²SCAN+rVV10 elastic constants in VASP, 6 runs (99 atoms): 1,456 to 2,765 s each on 16 vCPUs (AMD EPYC, Intel Xeon).", "HSE06 levels in VASP, 4 runs (99 atoms): 141 to 207 s each on 16 vCPUs (AMD EPYC, Intel Xeon).", "r²SCAN optical spectrum in VASP, 4 runs (99 atoms): 385 to 886 s each on 16 vCPUs (AMD EPYC, Intel Xeon).", "melt and quench on the learned potential PET-MAD-S 1.6, 2 runs (99 atoms): 3,041 to 4,512 s each on 4 vCPUs (Intel Xeon)."]}